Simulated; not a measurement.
{"formula": "LaIr5", "space_group": "P6/mmm", "property": "Bader charges", "method": {"name": "r²SCAN, with Bader's analysis of the density", "program": "our DFT code", "known_error": "In our tests on over 100 crystals, our DFT code's and VASP's mean charges of an element differed by 0.01 e in the median, and by about 0.3 e at most, in perchlorates, where our DFT code's match a calculation with all the electrons."}, "notes": ["A Bader charge is not an oxidation state: in a salt it's usually smaller, and in an alloy it also counts how the atoms share the space.", "Our own script averages the atoms' charges, and gives any maximum of the density on a bond between two like atoms of a non-metal or metalloid to those atoms.", "Electrons between the atoms, as in an electride, count as an atom's unless the density has a maximum there.", "The values leave out spin–orbit coupling.", "The remaining notes are on the crystal's structure and ground state.", "A real form can lie above another if it is made at high pressure or temperature. DFT can also misrank two forms, as r²SCAN puts rutile above anatase, and hcp Co above bcc."], "caution": "The crystal's structure or ground state is in some doubt; see the notes after the results.", "values": {"mean_charges_e": {"La": 1.69, "Ir": -0.34}, "mean_basin_volumes_Å3": {"La": 19.0, "Ir": 17.5}}, "structure": {"cell": {"a": 5.353, "c": 4.303}, "sites": [["La", "1a", 0, 0, 0], ["Ir", "2c", "1/3", "2/3", 0], ["Ir", "3g", 0.5, 0, 0.5]], "relaxed_in": "r²SCAN", "starting_structure": "a measured one from the Crystallography Open Database"}, "ground_state": {"method": "r²SCAN", "program": "our DFT code", "energy_above_hull_meV_per_atom": 81, "magnetic_order": "none"}, "notes_on_the_results": {"notes": ["The remaining notes are on the crystal's structure and ground state.", "Another structure of this formula, one built by analogy with a form of LaCo₅, in space group Imma, lies 79 meV per atom below the crystal."]}, "run_times": {"this_property": ["Our DFT code, r²SCAN single point with Bader charges (6 atoms, 972 k-points): 11 s on 4 vCPUs (AMD EPYC)."]}}